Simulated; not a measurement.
{"series": "Wet etching of Si(OH)F₂–OSiH₃, with 6 further water molecules", "what_changes": "the etchant", "about": "These values are gathered from the members' own records, and the series may have further members that aren't given here. A pair of members is compared in the methods that have both. The methods disagree on it if two put it in opposite orders, each by more than any stated margin, and it's otherwise too close to tell if one is within that margin. Signs are counted likewise. A percentage is null where the mean size is within the margin. Agreement between methods doesn't show that they're right.", "quantities": [{"quantity": "the free-energy barrier at 25 °C, in kJ/mol, as the largest rise from the separate reactants, their complex or an intermediate", "methods_and_checks": ["Each cluster is a free molecule, whose name gives the bond that breaks after a dash, or as atoms 1 and 2 of its SMILES, and one step's rate isn't a film's etch rate. The functionals' values are def2-TZVPD single points by PySCF 2.15.1, in SMD water unless another continuum is named, on B3LYP-D4's structures, which a learned potential proposed, and with B3LYP-D4's vibrations. Any CCSD(T) is Psi4 1.11's DLPNO, with MP2's correction to the basis limit and ωB97M-V's solvation. The separate reactants are the cluster alone, and the etchant with its waters, each at 1 mol/L but for water, which is pure. Every method's barrier is along the path whose top is the lowest found by ωB97M-V, though it may start from a minimum beside that path, and every method's highest free energy is on that same path, which needn't be the lowest by the other methods. These calculations missed their check against measurements. ωB97M-V's barriers are 13 kJ/mol (17%) off on average for molecules in water, and order 49 of 53 clearly different pairs rightly, but its differences are about as far off as the measured ones are large. Against films' etch rates it's 27 kJ/mol (30%) off for Si, Ge and their compounds, and 44 (54%) too low for metals' oxides. It orders only 24 of 35 clear pairs of films rightly, and wrongly makes nitride faster than silica in dilute HF, and Ge slower than Si in H₂O₂.", {"for": ["OH⁻", "H₃O⁺ (hydrolysis)"], "about": "Water's own path also runs in such a bath, so a barrier above water's doesn't mean that this etchant slows the step."}, {"for": ["H₃O⁺ (hydrolysis)"], "about": "H₃O⁺ has to stay beside the bond, and one of its own few waters attacks, so its barrier is probably higher than in a bath. "}], "members": [{"member": "water", "note": "Associative.", "ωB97M-V": 33.0, "PBE0-D3(BJ)": 31.6, "r²SCAN-D4": 27.2, "LC-ωPBE-D3(BJ)": 32.8, "ωB97M-V in C-PCM": 36.0}, {"member": "OH⁻", "note": "Associative.", "ωB97M-V": 65.3, "PBE0-D3(BJ)": 54.5, "r²SCAN-D4": 52.4, "LC-ωPBE-D3(BJ)": 64.8, "ωB97M-V in C-PCM": 60.5}, {"member": "H₃O⁺ (hydrolysis)", "note": "Associative.", "PBE0-D3(BJ)": 60.1, "r²SCAN-D4": 52.3, "LC-ωPBE-D3(BJ)": 67.2, "ωB97M-V in C-PCM": 84.2}, {"member": "HF", "note": "Associative.", "ωB97M-V": 35.7, "PBE0-D3(BJ)": 42.7, "r²SCAN-D4": 38.7, "LC-ωPBE-D3(BJ)": 46.6, "ωB97M-V in C-PCM": 41.9}, {"member": "F⁻", "note": "Associative.", "ωB97M-V": 52.5, "PBE0-D3(BJ)": 51.4, "r²SCAN-D4": 41.3, "LC-ωPBE-D3(BJ)": 54.1, "ωB97M-V in C-PCM": 56.4}, {"member": "HF₂⁻", "note": "Associative.", "ωB97M-V": 29.2, "PBE0-D3(BJ)": 37.0, "r²SCAN-D4": 24.5, "LC-ωPBE-D3(BJ)": 33.4, "ωB97M-V in C-PCM": 35.5}, {"member": "H₃PO₄", "note": "Associative.", "ωB97M-V": 57.3, "PBE0-D3(BJ)": 52.0, "r²SCAN-D4": 48.5, "LC-ωPBE-D3(BJ)": 53.6, "ωB97M-V in C-PCM": 71.6}]}, {"quantity": "the path's highest free energy above the separate reactants at 25 °C, in kJ/mol", "methods_and_checks": ["Each cluster is a free molecule, whose name gives the bond that breaks after a dash, or as atoms 1 and 2 of its SMILES, and one step's rate isn't a film's etch rate. The functionals' values are def2-TZVPD single points by PySCF 2.15.1, in SMD water unless another continuum is named, on B3LYP-D4's structures, which a learned potential proposed, and with B3LYP-D4's vibrations. Any CCSD(T) is Psi4 1.11's DLPNO, with MP2's correction to the basis limit and ωB97M-V's solvation. The separate reactants are the cluster alone, and the etchant with its waters, each at 1 mol/L but for water, which is pure. Every method's barrier is along the path whose top is the lowest found by ωB97M-V, though it may start from a minimum beside that path, and every method's highest free energy is on that same path, which needn't be the lowest by the other methods. These calculations missed their check against measurements. ωB97M-V's barriers are 13 kJ/mol (17%) off on average for molecules in water, and order 49 of 53 clearly different pairs rightly, but its differences are about as far off as the measured ones are large. Against films' etch rates it's 27 kJ/mol (30%) off for Si, Ge and their compounds, and 44 (54%) too low for metals' oxides. It orders only 24 of 35 clear pairs of films rightly, and wrongly makes nitride faster than silica in dilute HF, and Ge slower than Si in H₂O₂.", {"for": ["OH⁻", "H₃O⁺ (hydrolysis)"], "about": "Water's own path also runs in such a bath, so a barrier above water's doesn't mean that this etchant slows the step."}, {"for": ["H₃O⁺ (hydrolysis)"], "about": "H₃O⁺ has to stay beside the bond, and one of its own few waters attacks, so its barrier is probably higher than in a bath. "}], "members": [{"member": "water", "ωB97M-V": 33.0, "PBE0-D3(BJ)": 31.6, "r²SCAN-D4": 27.2, "LC-ωPBE-D3(BJ)": 32.8, "ωB97M-V in C-PCM": 36.0}, {"member": "OH⁻", "ωB97M-V": 13.6, "PBE0-D3(BJ)": 8.9, "r²SCAN-D4": 1.8, "LC-ωPBE-D3(BJ)": 20.4, "ωB97M-V in C-PCM": 10.8}, {"member": "H₃O⁺ (hydrolysis)", "PBE0-D3(BJ)": 60.1, "r²SCAN-D4": 52.3, "LC-ωPBE-D3(BJ)": 67.2, "ωB97M-V in C-PCM": 84.2}, {"member": "HF", "ωB97M-V": 35.7, "PBE0-D3(BJ)": 42.7, "r²SCAN-D4": 34.3, "LC-ωPBE-D3(BJ)": 46.6, "ωB97M-V in C-PCM": 41.9}, {"member": "F⁻", "ωB97M-V": 52.5, "PBE0-D3(BJ)": 51.4, "r²SCAN-D4": 36.8, "LC-ωPBE-D3(BJ)": 54.1, "ωB97M-V in C-PCM": 45.2}, {"member": "HF₂⁻", "ωB97M-V": 29.2, "PBE0-D3(BJ)": 37.0, "r²SCAN-D4": 24.4, "LC-ωPBE-D3(BJ)": 33.4, "ωB97M-V in C-PCM": 35.0}, {"member": "H₃PO₄", "ωB97M-V": 57.3, "PBE0-D3(BJ)": 52.0, "r²SCAN-D4": 48.5, "LC-ωPBE-D3(BJ)": 53.6, "ωB97M-V in C-PCM": 71.6}]}, {"quantity": "the free energy of the whole reaction with the neutral reagent, between separate molecules with no explicit water at 25 °C, in kJ/mol", "methods_and_checks": ["Each cluster is a free molecule, whose name gives the bond that breaks after a dash, or as atoms 1 and 2 of its SMILES, and one step's rate isn't a film's etch rate. The functionals' values are def2-TZVPD single points by PySCF 2.15.1, in SMD water unless another continuum is named, on B3LYP-D4's structures, which a learned potential proposed, and with B3LYP-D4's vibrations. Any CCSD(T) is Psi4 1.11's DLPNO, with MP2's correction to the basis limit and ωB97M-V's solvation. The separate reactants are the cluster alone, and the etchant with its waters, each at 1 mol/L but for water, which is pure.", "Against eight measured equilibria, ωB97M-V's net reactions are 28 kJ/mol (109%) too favourable for the four in which HF replaces a borate's OH, and 6 (47%) off on average for the rest.", {"for": ["HF"], "about": "Against the NBS tables (Wagman et al., J. Phys. Chem. Ref. Data 11, Suppl. 2, 1982), ωB97M-V in SMD hydrates a lone HF 14 kJ/mol (43%) too weakly, and a water 4 kJ/mol (16%) too strongly, which by itself makes the side with HF too high."}], "members": [{"member": "water", "ωB97M-V": 1.2, "PBE0-D3(BJ)": 1.5, "r²SCAN-D4": 0.1, "LC-ωPBE-D3(BJ)": 3.1, "CCSD(T)": 3.9, "ωB97M-V in C-PCM": 1.9}, {"member": "HF", "ωB97M-V": -18.7, "PBE0-D3(BJ)": -17.5, "r²SCAN-D4": -22.7, "LC-ωPBE-D3(BJ)": -14.8, "CCSD(T)": -18.5, "ωB97M-V in C-PCM": -15.3}, {"member": "H₃PO₄", "ωB97M-V": 23.0, "PBE0-D3(BJ)": 22.6, "r²SCAN-D4": 22.3, "LC-ωPBE-D3(BJ)": 23.1, "CCSD(T)": 23.3, "ωB97M-V in C-PCM": 24.6}], "agreement": {"margin": 4.0, "all methods": {"on_each_member's_sign": {"agree": 2, "disagree": 0, "too_close_to_tell": 1}, "on_each_pair's_order": {"agree": 3, "disagree": 0}}, "PBE0-D3(BJ) against ωB97M-V": {"on_each_member's_sign": {"agree": 2, "disagree": 0, "too_close_to_tell": 1}, "on_each_pair's_order": {"agree": 3, "disagree": 0}, "mean_difference": 0.367, "mean_absolute_difference_as_percent_of_the_mean_size": 4.4, "mean_absolute_difference_in_changes_between_members_as_percent_of_their_mean_size": 3.8}, "r²SCAN-D4 against ωB97M-V": {"on_each_member's_sign": {"agree": 2, "disagree": 0, "too_close_to_tell": 1}, "on_each_pair's_order": {"agree": 3, "disagree": 0}, "mean_difference": -1.93, "mean_absolute_difference_as_percent_of_the_mean_size": 13.5, "mean_absolute_difference_in_changes_between_members_as_percent_of_their_mean_size": 7.9}, "LC-ωPBE-D3(BJ) against ωB97M-V": {"on_each_member's_sign": {"agree": 2, "disagree": 0, "too_close_to_tell": 1}, "on_each_pair's_order": {"agree": 3, "disagree": 0}, "mean_difference": 1.97, "mean_absolute_difference_as_percent_of_the_mean_size": 13.8, "mean_absolute_difference_in_changes_between_members_as_percent_of_their_mean_size": 9.1}, "CCSD(T) against ωB97M-V": {"on_each_member's_sign": {"agree": 2, "disagree": 0, "too_close_to_tell": 1}, "on_each_pair's_order": {"agree": 3, "disagree": 0}, "mean_difference": 1.07, "mean_absolute_difference_as_percent_of_the_mean_size": 7.5, "mean_absolute_difference_in_changes_between_members_as_percent_of_their_mean_size": 6.0}, "ωB97M-V in C-PCM against ωB97M-V": {"on_each_member's_sign": {"agree": 2, "disagree": 0, "too_close_to_tell": 1}, "on_each_pair's_order": {"agree": 3, "disagree": 0}, "mean_difference": 1.9, "mean_absolute_difference_as_percent_of_the_mean_size": 13.3, "mean_absolute_difference_in_changes_between_members_as_percent_of_their_mean_size": 6.5}}}]}